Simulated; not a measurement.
{"formula": "C20H12Cl4N2", "space_group": "P2_1/c", "property": "electric field gradients and quadrupole couplings", "method": {"name": "r²SCAN+rVV10", "program": "dft", "known_error": "In our tests on 74 crystals, 83 quadrupole couplings of various elements lay typically 10% from the measured ones, and within 25% four times in five, though small ones can be far off."}, "notes": ["The gradients are for atoms at rest. Vzz is the tensor's principal value of largest size. A coupling is the size of eQVzz/h, for the isotope's tabulated quadrupole moment Q (Stone, IAEA, INDC(NDS)-0833, 2021). A site's number counts its element's sites in the structure's order.", "Our tests had no ²H, and no ¹⁴N in a molecule. Where water or a CH₃, NH₃ or NH₄ group turns, a measured coupling is an average, and can be far smaller.", "The remaining notes are on the crystal's structure and ground state.", "In a crystal of molecules, the gap in r²SCAN+rVV10 was typically 35 to 45% narrower than by G₀W₀ in our tests."], "caution": "The crystal's structure or ground state is in some doubt; see the notes after the results.", "structure": {"cell": {"a": 3.829, "b": 14.596, "c": 16.278, "beta": 101.8}, "sites": [["C", "4e", 0.0046, 0.1866, 0.4619], ["C", "4e", 0.0662, 0.7045, 0.1875], ["C", "4e", 0.0507, 0.2381, 0.3933], ["C", "4e", 0.1636, 0.602, 0.0498], ["C", "4e", 0.2373, 0.619, 0.2025], ["C", "4e", 0.2809, 0.5701, 0.1308], ["C", "4e", 0.3373, 0.9151, 0.9979], ["C", "4e", 0.3775, 0.5439, 0.4227], ["C", "4e", 0.3809, 0.5796, 0.285], ["C", "4e", 0.4603, 0.5425, 0.5743], ["H", "4e", 0.1018, 0.2123, 0.525], ["H", "4e", 0.2105, 0.6514, 0.4947], ["H", "4e", 0.204, 0.5614, -0.0031], ["H", "4e", 0.1788, 0.1955, 0.9019], ["H", "4e", 0.3777, 0.0387, 0.2114], ["H", "4e", 0.4353, 0.5767, 0.6321], ["N", "4e", 0.2368, 0.5906, 0.3484], ["Cl", "4e", -0.0018, 0.7252, 0.7685], ["Cl", "4e", 0.4733, 0.0384, 0.6432]], "relaxed_in": "r²SCAN+rVV10", "starting_structure": "a measured one from the Crystallography Open Database"}, "values": {"sites": {"C1": {"Vzz_1e21_V_per_m2": 3.09, "asymmetry": 0.09}, "C2": {"Vzz_1e21_V_per_m2": -3.25, "asymmetry": 0.6}, "C3": {"Vzz_1e21_V_per_m2": 2.5, "asymmetry": 0.3}, "C4": {"Vzz_1e21_V_per_m2": 2.47, "asymmetry": 0.29}, "C5": {"Vzz_1e21_V_per_m2": 1.64, "asymmetry": 0.28}, "C6": {"Vzz_1e21_V_per_m2": -3.42, "asymmetry": 0.73}, "C7": {"Vzz_1e21_V_per_m2": 2.81, "asymmetry": 0.17}, "C8": {"Vzz_1e21_V_per_m2": -2.47, "asymmetry": 0.74}, "C9": {"Vzz_1e21_V_per_m2": 3.25, "asymmetry": 0.24}, "C10": {"Vzz_1e21_V_per_m2": 2.54, "asymmetry": 0.21}, "H1": {"Vzz_1e21_V_per_m2": 2.84, "asymmetry": 0.06, "isotope": "2H", "quadrupole_coupling_size_MHz": 0.196, "highest_NQR_line_MHz": 0.15}, "H2": {"Vzz_1e21_V_per_m2": 2.92, "asymmetry": 0.06, "isotope": "2H", "quadrupole_coupling_size_MHz": 0.202, "highest_NQR_line_MHz": 0.154}, "H3": {"Vzz_1e21_V_per_m2": 2.87, "asymmetry": 0.07, "isotope": "2H", "quadrupole_coupling_size_MHz": 0.198, "highest_NQR_line_MHz": 0.152}, "H4": {"Vzz_1e21_V_per_m2": 2.85, "asymmetry": 0.07, "isotope": "2H", "quadrupole_coupling_size_MHz": 0.197, "highest_NQR_line_MHz": 0.151}, "H5": {"Vzz_1e21_V_per_m2": 2.64, "asymmetry": 0.09, "isotope": "2H", "quadrupole_coupling_size_MHz": 0.182, "highest_NQR_line_MHz": 0.141}, "H6": {"Vzz_1e21_V_per_m2": 2.84, "asymmetry": 0.07, "isotope": "2H", "quadrupole_coupling_size_MHz": 0.196, "highest_NQR_line_MHz": 0.151}, "N": {"Vzz_1e21_V_per_m2": -9.76, "asymmetry": 0.29, "isotope": "14N", "quadrupole_coupling_size_MHz": 4.82, "highest_NQR_line_MHz": 3.96}, "Cl1": {"Vzz_1e21_V_per_m2": 36.4, "asymmetry": 0.19, "Vzz_axis": "towards a neighbouring C", "isotope": "35Cl", "quadrupole_coupling_size_MHz": 71.9, "highest_NQR_line_MHz": 36.2}, "Cl2": {"Vzz_1e21_V_per_m2": 35.1, "asymmetry": 0.14, "Vzz_axis": "towards a neighbouring C", "isotope": "35Cl", "quadrupole_coupling_size_MHz": 69.3, "highest_NQR_line_MHz": 34.8}}}, "ground_state": {"method": "r²SCAN+rVV10", "program": "dft", "energy_above_hull_meV_per_atom": 324, "magnetic_order": "none"}, "notes_on_the_results": {"notes": ["By Löwdin's projections, Cl1's p orbital along the axis of Vzz holds 1.26 electrons, and the two across it 1.93 each on average; Cl2's p orbital along the axis of Vzz holds 1.28 electrons, and the two across it 1.93 each on average. These counts move charge from anions to cations, so they compare only between sites with like neighbours, and to about 0.03 electron. In our tests such counts followed large changes of a gradient, but not always those of about 10%.", "The remaining notes are on the crystal's structure and ground state.", "Its volume ends 8% smaller and its cell's a ends 9% shorter than in the measured structure from which it began. The calculation leaves out thermal and zero-point expansion."]}, "run_times": {"this_property": ["r²SCAN+rVV10 single point with electric field gradients (76 atoms, 48 k-points): 21 s on 16 vCPUs (AMD EPYC).", "r²SCAN+rVV10 single point (76 atoms, 48 k-points): 40 s on 16 vCPUs (AMD EPYC).", "Together these used 16 vCPU-minutes."]}}